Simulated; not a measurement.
{"fragment": "C2H2", "formula": "C2H2", "covered_by": "C*, 4 in the cell, or 3.9 a nm²", "face": "Ir(111)", "about": "Part of a network of reactions for the thermal atomic layer deposition of Ir on itself. The slab was cut from the crystal at rev-vdW-DF2's lattice (a = 3.859 Å), and is 11.1 Å thick, with its lowest 67% of atoms held. In rev-vdW-DF2's tests of this slab with Cl, CO and an adatom, a finer k-mesh than the energies' moved an energy of adsorption by up to 0.02 eV (1.0%), a wider cell (where the site was the same) by 0.05 eV (2.3%), and more held layers by 0.06 eV (2.9%), where the percentages are of those energies' mean size.", "method": "Plane-wave PAW DFT in our DFT code. rev-vdW-DF2 made the structures and vibrations, from starts that learned potentials proposed, and r²SCAN+rVV10, optB88-vdW and RPBE are single points on those structures. optB88-vdW is close kin to rev-vdW-DF2, so their agreement shows little. RPBE has no dispersion, so it binds large fragments too weakly, to the slab and to each other. A star marks what is adsorbed. Energies are electronic, with no zero-point energy unless they say so. PET-MAD ran with D3 dispersion. The slab is Ir96, with its lowest 64 atoms held, in a cell of 1.03 nm² by 27.5 Å, with a dipole correction. Its k-mesh is 2×2 shifted for structures and 3×3 shifted for energies, which are extrapolated from a Gaussian smearing of 0.2 eV. Each energy had a search for lower electronic states. rev-vdW-DF2's also tested for a magnet, and the other methods have spin only where it found one. In a bond or a structure the slab's atoms are marked (s) and the layer's (l), and z is from the slab's highest atom under the layer alone. Atoms count as bonded within 1.22 times the sum of their covalent radii plus 0.1 Å, and hollows of different stacking aren't told apart. Wavenumbers are with the slab held still, so by the reduced mass the stretch of a bond to one of its atoms is too low, by up to about half where that atom is much the lighter. The layer is held still too, so the stretch of a heavy atom's bond to one of its light atoms can be several times too low. The layer's copies are spectators, and whatever the equation names is added to them. Every structure has that same count, which stay whole on the slab but are arranged anew, and its energy is taken against the layer alone, as its own search arranged it, which needn't be the lowest way. What is added can squeeze the spectators into the rest of a small cell, which can cost more than on a wide face at this coverage. Only a metal atom that is added, bare or in a complex, may bond to spectators, and not if one of its ligands is their like. Any other bond to one counts as another species, and so as another step. Whether such a layer would form, or last at a process's temperature, isn't tested here.", "the_layer_alone_in_rev-vdW-DF2": {"copies_by_their_bonds": {"C to 3 Ir": 4}}, "known_errors": ["Against 9 binding energies of H, O and small molecules on Ru, Rh and Ir, derived from measurements, the mean absolute error was 0.33 eV (29% of the mean size) in rev-vdW-DF2, 0.49 (43%) in r²SCAN+rVV10, 0.33 (29%) in optB88-vdW and 0.29 (25%) in RPBE. In rev-vdW-DF2, all of them were too strong. RPBE's error is mostly that of NH₃ and two alkanes, which it binds too weakly or not at all. In rev-vdW-DF2, 7 differences between them of over 0.2 eV (0.61 on average) were 25% off, and 100% had the right sign. So rev-vdW-DF2 missed our pass mark (0.2 eV and 25%, with differences under 50% off and 85% right in sign). Trends between faces are barely tested. No measured case had a halogen, a precursor or a large ligand, or was on Mo or a compound.", "That check is of clean faces. Among spectators only two values were checked, water's binding among O on Ru and CO's barrier to burning among O on Rh (with 0.44 of a layer, against the measured 0.5), and the mean absolute error was 0.18 eV (20% of the mean size) in rev-vdW-DF2, 0.33 (37%) in r²SCAN+rVV10, 0.18 (21%) in optB88-vdW and 0.27 (30%) in RPBE. These are too few for a pass.", "A lower arrangement may exist. A fragment that is no step's reactant has seldom had such a start.", "Of 161 random states and tops on covered faces, a search twice as long from another seed found one lower by over 0.1 eV for 29 (18%), by 1.12 eV at most, and only a higher one for 25. It found one for 1 of the 2 that had none.", "In 14 random cases with no spin in the narrower cells, VASP's r²SCAN+rVV10 gave the saddles' heights over their two ends within 0.008 eV of this program's on average (1.0% of their mean size), and 0.04 eV at worst."], "search": "The learned potential PET-MAD relaxed 56 starts, and then 32 changes to the lowest. Some were set aside, as it bonded to a spectator (3 starts). Another learned potential relaxed the lowest again. DFT relaxed 3 of the proposed structures.", "reaction": "C2H2(g) → C2H2*", "its_energy_eV": {"covered": {"rev-vdW-DF2": -2.54, "r²SCAN+rVV10": -2.82, "optB88-vdW": -2.38, "RPBE": -1.75, "range": "1.07 eV, 45% of their mean size (0.44 eV without RPBE)", "signs": "agree"}, "clean": {"rev-vdW-DF2": -3.06, "r²SCAN+rVV10": -3.38, "optB88-vdW": -2.89, "RPBE": -2.31}}, "rise_from_the_clean_face_eV": {"rev-vdW-DF2": 0.52, "r²SCAN+rVV10": 0.55, "optB88-vdW": 0.51, "RPBE": 0.56, "range": "0.05 eV, 9% of their mean size (0.04 eV without RPBE)", "signs": "agree"}, "in_rev-vdW-DF2": {"bonded": "C to 2 Ir (×2)", "bonded_on_the_clean_face": "C to 2 Ir (×2)", "bonds_to_the_slab_Å": {"C1–Ir(s)": [2.04, 2.21], "C3–Ir(s)": [2.03, 2.22]}, "own_bonds_Å": {"C1–H2": 1.09, "C1–C3": 1.4, "C3–H4": 1.09}, "bader_charge_e": -0.23, "bader_charges_e": {"C1": -0.21, "H2": 0.09, "C3": -0.2, "H4": 0.09}, "work_function_eV": {"the_layer_alone": 5.92, "with_it": 5.46}, "wavenumbers_cm-1": "272 278 319 546 618 769 856 983 1135 1264 3035 3054", "to_the_nearest_spectators_Å": ["C3–C(l) 3.49", "C1–C(l) 3.63", "C1–C(l) 4.23"], "structure_Å": "C1 0.00 0.00 1.65; H2 -0.62 -0.36 2.48; C3 0.75 1.18 1.65; H4 0.81 1.90 2.48; Ir(s) 0.47 -1.09 0.00; Ir(s) -0.81 1.31 0.07; Ir(s) 1.90 1.25 -0.02; C(l) 1.89 4.42 1.05; C(l) -3.55 -0.44 1.08; C(l) 3.25 -2.65 1.05"}, "run_times": ["a search for a fragment's layers with the learned potential PET-MAD (116 atoms): 1,825 s on 16 vCPUs (AMD EPYC).", "anneals by molecular dynamics, and relaxations with a learned potential, and not DFT (100 atoms): 67 s on one shared H100.", "relaxations with a learned potential, and not DFT, 2 runs (100 to 104 atoms): 1 s each on one shared H100.", "rev-vdW-DF2 relaxation of a slab in our DFT code, 8 runs (100 to 104 atoms): 61 to 130 s each on 16 vCPUs (AMD EPYC, Intel Xeon).", "rev-vdW-DF2 single point on a slab in our DFT code, with a search for lower electronic states, 3 runs (100 to 104 atoms): 84 to 657 s each on 16 vCPUs (AMD EPYC, Intel Xeon).", "a search for a fragment's poses with the learned potential PET-MAD (100 atoms): 113 s on 16 vCPUs (AMD EPYC).", "a search for a fragment's poses among spectators with the learned potential PET-MAD (104 atoms): 209 s on 16 vCPUs (AMD EPYC).", "r²SCAN+rVV10 single point on a slab in our DFT code, with a search for lower electronic states, 2 runs (100 to 104 atoms): 222 to 276 s each on 16 vCPUs (AMD EPYC).", "optB88-vdW single point on a slab in our DFT code, with a search for lower electronic states, 2 runs (100 to 104 atoms): 59 to 70 s each on 16 vCPUs (AMD EPYC).", "RPBE single point on a slab in our DFT code, with a search for lower electronic states, 2 runs (100 to 104 atoms): 48 to 190 s each on 16 vCPUs (AMD EPYC, Intel Xeon).", "rev-vdW-DF2 force constants of an adsorbate by finite differences in our DFT code (104 atoms): 1,037 s on 16 vCPUs (Intel Xeon)."]}